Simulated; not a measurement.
{"formula": "SrSiN2", "space_group": "I-42d", "property": "band gap", "method": {"name": "HSE06, without phonons or spin–orbit coupling, but for the values that name the coupling", "program": "dft", "known_error": "In our tests on crystals other than halides to which it gave 4 to 6 eV, HSE06 missed 14 measured band gaps by 0.4 eV on average, nearly always too narrow, and 28 edges of absorption by as much, either way."}, "notes": ["HSE06's band edges were sought on its k-mesh, at points where the ground state's bands lie at or near their edges, and where its own levels pointed to a narrower gap. So a place that symmetry doesn't fix is usually taken from those bands, and is only rough.", "Coordinates of k are in the reciprocal axes of the conventional cell."], "structure": {"cell": {"a": 5.415, "c": 7.164}, "sites": [["Sr", "4a", 0, 0, 0], ["Si", "4b", 0, 0, 0.5], ["N", "8d", 0.3774, 0.25, 0.125]], "relaxed_in": "r²SCAN", "starting_structure": "a calculated one from the Alexandria database"}, "values": {"band_gap_eV": 4.64, "gap_type": "indirect", "valence_top_at": "Γ", "conduction_bottom_at": "near k = (0.33, 0.33, 0.5)", "least_direct_gap_eV": 4.79, "least_direct_gap_at": "Γ", "band_gap_with_spin_orbit_eV": 4.61}, "measured": ["Measured on SrSiN2 (P21/c): band gap 4.2 eV (powder, diffuse reflectance).", "Measured on SrSiN2 (P21/c): optical gap 4.2 eV (roughly, at an unstated temperature)."], "ground_state": {"method": "r²SCAN", "program": "dft", "energy_above_hull_meV_per_atom": 58, "band_gap_eV": 3.84, "magnetic_order": "none"}, "notes_on_the_results": {"notes": ["The gap with spin–orbit coupling is HSE06's, less the 0.03 eV that the coupling takes from the gap in r²SCAN on this structure.", "The remaining notes are on the crystal's structure and ground state.", "The crystal lies 58 meV per atom above another structure of this formula, a measured one (COD 4343851) in space group P2_1/c."]}, "run_times": {"this_property": ["HSE06 single point with band energies (8 atoms, 75 k-points, bands at 6 k-points): 10 s on 16 vCPUs (AMD EPYC).", "r²SCAN+SOC single point with band energies (8 atoms, 5×5×5 k-mesh, with a search for the band edges over many further k-points): 9 s on 16 vCPUs (AMD EPYC).", "Together these used 5.1 vCPU-minutes.", "Of these, the runs added for a study of the band edges with spin–orbit coupling (methods run: r²SCAN+SOC) used 2.4 vCPU-minutes.", "A calculation may also rest on runs that weren't added for it."]}}